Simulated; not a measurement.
{"formula": "Tl2MnSnTe4", "space_group": "I-42m", "property": "electric field gradients and quadrupole couplings", "method": {"name": "r²SCAN+rVV10", "program": "dft", "known_error": "In our tests on 74 crystals, none a known magnet or with a U, 83 quadrupole couplings lay typically 10% from the measured ones, but small ones can be far off, and in four salts with nearly degenerate d orbitals Fe's Mössbauer splittings were mostly 1.6 to 3 times too large."}, "notes": ["The gradients are for atoms at rest. Vzz is the tensor's principal value of largest size. A coupling is the size of eQVzz/h, for the isotope's tabulated quadrupole moment Q (Stone, IAEA, INDC(NDS)-0833, 2021).", "Spin–orbit coupling is left out, which can move the gradients at and beside Tl, Sn and Te. In our tests it moved some heavy elements' by next to nothing, and Bi's in Bi₂Se₃ by over half.", "We haven't compared a gradient at Tl with measurement, so the known error doesn't cover it.", "The gradients are those of the magnetic state, whose order, uneven filling of the orbitals or slight distortion can give a site a gradient or an asymmetry that the structure's symmetry forbids. Where it makes a site's atoms differ, the largest is given. An NQR line leaves out the hyperfine field of that order, which would split it.", "The remaining notes are on the crystal's structure and ground state.", "Without a U, the gap in r²SCAN+rVV10 of a compound with moments on an open d shell can be several times too narrow.", "With spin–orbit coupling a gap in r²SCAN+rVV10 is usually too narrow, so it needn't be nearer the real one than the gap without.", "r²SCAN+rVV10 can choose the wrong magnetic order, or give one to a crystal that really has none."], "structure": {"cell": {"a": 8.52, "c": 7.067}, "sites": [["Tl", "4c", 0, 0.5, 0], ["Mn", "2a", 0, 0, 0], ["Sn", "2b", 0, 0, 0.5], ["Te", "8i", 0.1774, 0.1774, 0.2491]], "relaxed_in": "r²SCAN+rVV10", "starting_structure": "a measured one from the Crystallography Open Database"}, "values": {"sites": {"Tl": {"Vzz_1e21_V_per_m2": 2.67, "asymmetry": 0.68}, "Mn": {"Vzz_1e21_V_per_m2": -0.68, "asymmetry": 0.0, "Vzz_axis": "along c", "isotope": "55Mn", "quadrupole_coupling_size_MHz": 5.39, "highest_NQR_line_MHz": 1.62}, "Sn": {"Vzz_1e21_V_per_m2": 0.04, "asymmetry": 0.0}, "Te": {"Vzz_1e21_V_per_m2": 43.1, "asymmetry": 0.09}}}, "ground_state": {"method": "r²SCAN+rVV10", "program": "dft", "energy_above_hull_meV_per_atom": 0, "magnetic_order": "antiferromagnetic"}, "notes_on_the_results": {"notes": ["By Löwdin's projections, Mn's d orbitals hold 5.37 electrons, and dxy + dx²−y² − (dxz + dyz)/2 − dz² is −0.02, with z along the axis of Vzz. These counts move charge from anions to cations, so they compare only between sites with like neighbours, and to about 0.03 electron. A positive imbalance makes Vzz more positive, but uneven p orbitals, which aren't counted, often outweigh it."]}, "run_times": {"this_property": ["r²SCAN+rVV10 single point with electric field gradients (16 atoms, 72 k-points, spin-polarised): 40 s on 16 vCPUs (AMD EPYC).", "r²SCAN+rVV10 single point (16 atoms, 72 k-points, spin-polarised): 57 s on 16 vCPUs (AMD EPYC).", "Together these used 26 vCPU-minutes."]}}